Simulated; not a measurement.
{"formula": "Cu6As4S9", "space_group": "P1", "property": "point defect", "of": {"defect": "interstitial S"}, "method": {"name": "HSE06 supercell at one k-point, with the atoms held where r²SCAN left them after a search in PBEsol, and corrected for its size", "program": "VASP 6.6.1, with our DFT code for the band gap and the permittivities, and pydefect 0.10.1 for the correction"}, "notes": ["Only its likeliest places were calculated, so a lower one may have been missed. Only the nearest neighbours are listed, so longer bonds may be left out.", "The remaining notes are on the crystal's structure and ground state.", "r²SCAN puts Cu's and Ag's filled d levels too high, so such a compound's gap is typically 0.6 to 1.1 eV too narrow, and can close."], "caution": "Some of these results are doubtful; see the notes after them.", "structure": {"cell": {"a": 9.078, "b": 9.07, "c": 9.829, "alpha": 90.11, "beta": 107.75, "gamma": 109.44}, "sites": [["Cu", "1a", 0, 0, 0], ["Cu", "1a", 0.0441, 0.3502, 0.8063], ["Cu", "1a", 0.1327, 0.0503, 0.3971], ["Cu", "1a", 0.3369, 0.4508, 0.5994], ["Cu", "1a", 0.378, 0.7764, 0.4043], ["Cu", "1a", 0.4468, 0.143, 0.1904], ["Cu", "1a", 0.4979, 0.4978, 0.9969], ["Cu", "1a", 0.5759, 0.1692, 0.6014], ["Cu", "1a", 0.647, 0.5259, 0.3848], ["Cu", "1a", 0.6911, 0.9051, 0.1918], ["Cu", "1a", 0.8043, 0.5962, 0.8066], ["Cu", "1a", 0.8518, 0.9369, 0.6099], ["As", "1a", 0.091, 0.6983, 0.6134], ["As", "1a", 0.1764, 0.3894, 0.2177], ["As", "1a", 0.2558, 0.7536, 0.999], ["As", "1a", 0.2811, 0.0657, 0.7817], ["As", "1a", 0.5095, 0.8319, 0.7843], ["As", "1a", 0.756, 0.2549, 1.0007], ["As", "1a", 0.8713, 0.2854, 0.3738], ["As", "1a", 0.9286, 0.6106, 0.2052], ["S", "1a", 0.054, 0.1022, 0.8004], ["S", "1a", 0.0816, 0.4387, 0.5982], ["S", "1a", 0.1313, 0.7963, 0.3941], ["S", "1a", 0.2015, 0.1509, 0.2019], ["S", "1a", 0.2493, 0.4914, 1.0094], ["S", "1a", 0.3359, 0.1976, 0.6002], ["S", "1a", 0.4014, 0.5328, 0.3963], ["S", "1a", 0.4363, 0.8856, 0.2058], ["S", "1a", 0.4889, 0.2433, 0.9887], ["S", "1a", 0.549, 0.5988, 0.7955], ["S", "1a", 0.5932, 0.9258, 0.5995], ["S", "1a", 0.6343, 0.2735, 0.4048], ["S", "1a", 0.6999, 0.6543, 0.1972], ["S", "1a", 0.7409, 0.9893, 0.9866], ["S", "1a", 0.7831, 0.3352, 0.7942], ["S", "1a", 0.8367, 0.6815, 0.5946], ["S", "1a", 0.8799, 0.0429, 0.4027], ["S", "1a", 0.9964, 0.7473, 0.0107]], "relaxed_in": "r²SCAN", "starting_structure": "a measured one from the Crystallography Open Database"}, "values": {"host_band_gap_eV": 1.11, "stable_charges": [0, -2], "further_charges_may_be_stable": true, "transition_levels": [{"charges": "0/-2", "above_valence_band_eV": 0.75, "below_conduction_band_eV": 0.36}]}, "ground_state": {"method": "r²SCAN", "program": "our DFT code", "energy_above_hull_meV_per_atom": 32, "magnetic_order": "none"}, "notes_on_the_results": {"notes": ["Charges from 0 to −2 were calculated, in a supercell of 76 atoms whose images lie 10.5 Å apart. There, at one mean-value k-point, away from Γ, VASP relaxed ten defect structures with PBEsol, and then, with r²SCAN, the best at each charge that the defect held. A relaxation stops, often at its first step in the second functional, once it is predicted to gain under 4 meV more in the first or 8 meV in the second, and that gain is counted. One that runs out of steps may have up to 50 meV left. The size correction (after Kumagai and Oba) uses a static permittivity of 13.0 to 15.3 by axis, from our DFT code's perturbation theory with r²SCAN. That functional gives this crystal a direct gap of only 0.52 eV, so the permittivity is a rough one, from a coarse k-mesh that avoids the points of high symmetry.", "VASP then ran HSE06 on three of the defect's structures and on the perfect cell, with the atoms held. Those are the states that were stable in r²SCAN or might become so, and the hybrid hasn't tested any other charge. The valence-band top is the perfect cell's highest level, moved by r²SCAN's step from its k-point to the true top, and the gap of 1.1 eV is HSE06's by our DFT code.", "As the Fermi level rises through the gap, the defect's charge goes from 0 to −2. (0/−2) lies 0.75 eV above the valence-band top and 0.36 eV below the conduction-band bottom. It takes more than one electron at once (negative U), and there the charge −1 lies 0.38 eV higher. No positive state was found to be stable in the gap.", "Counting from the valence-band top, the study from r²SCAN's energies, in the same gap, has (0/−2) at 0.77 eV.", "At a charge of −2, it has 2 As at 2.23 to 2.30 Å and 1 Cu at 2.56 Å, and one S atom has moved 1.2 Å away from it. At a charge of 0, it has 1 S at 2.07 Å and 1 As at 2.22 Å, and one As atom has moved 0.9 Å away from it.", "No run was made at a positive charge, since the search stops where PBEsol shows no level of the defect's own for more holes, so such a state isn't ruled out."], "on_the_method": {"known_error": "This sort of defect wasn't checked systematically, but donors' levels deeper than 0.1 eV were 0.3 eV from measured ones on average, and anion vacancies' 0.5 eV."}}, "run_times": {"this_property": ["Our DFT code, r²SCAN single point (38 atoms, 18 k-points): 11 s on 16 vCPUs (AMD EPYC).", "Our DFT code, HSE06 single point with band energies (38 atoms, 12 k-points, bands at 3 k-points): 6.2 min on 32 vCPUs (AMD EPYC).", "Our DFT code, r²SCAN single point with band energies (38 atoms, 36 k-points, bands at 4 k-points): 49 s on 16 vCPUs (AMD EPYC).", "Our DFT code, r²SCAN DFPT permittivity and Born charges with their ground state (38 atoms, 12 k-points): 25 min on 16 vCPUs (AMD EPYC).", "Our DFT code, r²SCAN DFPT Γ-point phonons with their ground state (38 atoms, 12 k-points): 8.3 min on 16 vCPUs (AMD EPYC).", "pydefect, finite-size charge corrections, 8 runs: 2 to 3 s each on 4 vCPUs, summing to 20 s.", "Its runs, timed or not, include those on the perfect crystal, and the semilocal search for the defect's structures."]}}